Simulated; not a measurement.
{"formula": "Mo2SeS3", "space_group": "P3m1", "property": "point defect", "of": {"defect": "S on Se's site"}, "method": {"name": "HSE06 supercell at one k-point, with the atoms held where r²SCAN+rVV10 left them after a search in PBEsol, and corrected for its size", "program": "VASP 6.6.1, with our DFT code for the band gap and the permittivities, and pydefect 0.10.1 for the correction", "known_error": "This sort of defect wasn't checked systematically, but donors' levels deeper than 0.1 eV were 0.3 eV from measured ones on average, and anion vacancies' 0.5 eV."}, "notes": ["Charges from +2 to −2 were calculated, in a supercell of 54 atoms whose images lie 9.6 Å apart. There, at one mean-value k-point, away from Γ, VASP relaxed 13 defect structures with PBEsol, and then, with r²SCAN+rVV10, the best at each charge that the defect held. A relaxation stops, often at its first step in the second functional, once it is predicted to gain under 4 meV more in the first or 8 meV in the second, and that gain is counted. One that runs out of steps may have up to 50 meV left. The size correction (after Kumagai and Oba) uses a static permittivity of 6.1 to 15.4 by axis.", "VASP then ran HSE06 on one of the defect's structures and on the perfect cell, with the atoms held. Those are the states that were stable in r²SCAN or might become so, and the hybrid hasn't tested any other charge. The valence-band top is the perfect cell's highest level, moved by r²SCAN's step from its k-point to the true top, and the gap of 1.2 eV is HSE06's by our DFT code.", "An electron that might trap itself beside it wasn't sought. Only the nearest neighbours are listed, so longer bonds may be left out."], "caution": "The crystal's structure or ground state is in some doubt; see the notes after the results.", "values": {"host_band_gap_eV": 1.17, "stable_charges": [0], "transition_levels": []}, "structure": {"cell": {"a": 3.205, "c": 12.595}, "sites": [["Mo", "1a", 0, 0, 0], ["Mo", "1b", "1/3", "2/3", 0.4899], ["Se", "1a", 0, 0, 0.6252], ["S", "1a", 0, 0, 0.3682], ["S", "1b", "1/3", "2/3", 0.1228], ["S", "1b", "1/3", "2/3", 0.8773]], "relaxed_in": "r²SCAN+rVV10", "starting_structure": "a calculated one from the Materials Project"}, "ground_state": {"method": "r²SCAN+rVV10", "program": "our DFT code", "energy_above_hull_meV_per_atom": 7, "magnetic_order": "none"}, "notes_on_the_results": {"notes": ["The defect is neutral at every Fermi level, with no level found in the gap. No positive state was found to be stable in the gap. No negative state was found to be stable in the gap.", "Counting from the valence-band top, the study from r²SCAN+rVV10's energies, in the same gap, has no level in the gap.", "At a charge of 0, it has 3 Mo at 2.39 Å, where Se had 3 Mo at 2.52 Å.", "The remaining notes are on the crystal's structure and ground state.", "An estimate puts this formula's other structure higher. It rests on a stored DFT result in our DFT code's r²SCAN, shifted by a fit to the scale of our DFT code's r²SCAN+rVV10. Only the shift depends on a structure that a learned potential relaxed.", "At its size, the gap in r²SCAN+rVV10 is typically 20 to 40% too narrow, by our tests, and can be under half the real one."]}, "run_times": {"this_property": ["Our DFT code, r²SCAN single point, 2 runs (6 atoms): 5 s (98 k-points) and 9 s (432 k-points) on 4 vCPUs (Intel Xeon).", "Our DFT code, r²SCAN single point with band energies, 3 runs (6 atoms, 225 k-points): from 6 s (bands at 4 k-points) to 17 s (bands at 179 k-points) on 4 vCPUs, summing to 31 s.", "Our DFT code, HSE06 single point with band energies (6 atoms, 225 k-points, bands at 2 k-points): 55 s on 16 vCPUs (AMD EPYC).", "Our DFT code, HSE06 single point (6 atoms, 225 k-points): 40 s on 16 vCPUs (AMD EPYC).", "Our DFT code, r²SCAN DFPT Γ-point phonons, permittivity and Born charges with their ground state (6 atoms, 225 k-points, 225-point k-mesh for the density and further k-points of its own for the field's response): 19 s on 16 vCPUs (AMD EPYC).", "pydefect, finite-size charge corrections, 12 runs: 2 to 3 s each on 4 vCPUs (AMD EPYC), summing to 28 s.", "Its runs, timed or not, include those on the perfect crystal, and the semilocal search for the defect's structures."]}}